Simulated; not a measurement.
{"formula": "Na3Si17", "space_group": "Fd-3m", "property": "optical response and colour of a metal", "method": {"name": "r²SCAN", "program": "dft", "known_error": "In our tests on 21 metals, its reflectance near 633 nm missed the measured one by 4 percentage points in the median, but by 19 to 28 in copper, TiN and AuAl₂, and in an earlier test by 38 in VN."}, "notes": ["The spectrum is that of independent particles, without local fields or spin–orbit coupling. The free electrons' damping isn't calculated, but taken as 0.1 eV. The transitions between bands are smeared by 0.1 eV, and their lifetimes, which would smooth peaks and dips, are left out.", "A reflectance is a flat surface's at normal incidence, and the colour is that of its mirror reflection in daylight. They and ε are means over polarisations. The film is free-standing and has that mean ε, and the sunlight is AM1.5G. The sphere is far smaller than the wavelength, and a value for a range is a mean over photon energy.", "The lowest plasmon is taken as the first energy at which ε₁ rises through zero with an ε₂ under 2, or under 5 if that zero is sharp. The strongest peak of energy loss can lie far higher. Over 8 eV ε₁ often grazes zero, so the plasmon can be many eV wide, and another zero could have counted. Its energy hasn't been tested against measurement."], "values": {"unscreened_plasma_energy_of_free_electrons_eV": 2.72, "lowest_plasmon_eV": 16.17, "interband_onset_eV": null, "reflectance_percent": {"450 nm": 39, "550 nm": 31, "633 nm": 24, "650 nm": 22}, "permittivity_at_633_nm": {"ε1": 8.4, "ε2": 1.3}, "interband_ε2": {"0.5 eV": 49, "0.75 eV": 18, "1 eV": 6.1, "1.25 eV": 3.7, "1.5 eV": 2.2, "2 eV": 1.3, "3 eV": 10, "5 eV": 15}, "colour_CIELAB": {"L*": 62, "a*": -3, "b*": -11, "C*": 11}, "sunlight_absorbed_by_an_opaque_piece_percent": 60, "daylight_through_a_10_nm_film_percent": 61, "absorption_of_a_small_sphere_in_water_um2_per_um3": {"400 to 700 nm": 3.8, "700 to 1350 nm": 15}, "mean_interband_ε2_from_800_to_2500_nm": 12}, "structure": {"origin_choice": 2, "cell": {"a": 14.716}, "sites": [["Na", "8a", 0.125, 0.125, 0.125], ["Na", "16d", 0.5, 0.5, 0.5], ["Si", "8b", 0.375, 0.375, 0.375], ["Si", "32e", 0.2821, 0.2821, 0.2821], ["Si", "96g", 0.0674, 0.0674, 0.8712]], "relaxed_in": "r²SCAN", "starting_structure": "a measured one from the Crystallography Open Database"}, "ground_state": {"method": "r²SCAN", "program": "dft", "energy_above_hull_meV_per_atom": 21, "magnetic_order": "none"}, "notes_on_the_results": {"notes": ["The mean ε₁ first rises through zero at 1.41 eV, but with an ε₂ of 3.1 that is too damped to count as a plasmon. With such a loss a zero counts only if its width is under a fifth of its energy, and this one's width is 0.39 eV. The lowest zero that is sharp, or has little loss, is the plasmon at 16.17 eV.", "Up to 8 eV, the mean ε₂ of the transitions between bands has a local peak of 29 at 4.3 eV. It is already over 1 at 0.3 eV, the lowest energy that is looked at, so no onset is given. A clear window, in which it stays under 1 just above the plasmon, is looked for only where the plasmon lies under 5 eV.", "Between 0.5 and 5 eV, a small sphere of it in water absorbs with its most prominent peak at 1.24 eV, where its cross-section for each volume is 32 μm² per μm³ and ε is −2.9 + 4.1i. The sphere's plasmon needs ε₁ near −3.5 and a small ε₂.", "The remaining notes are on the crystal's structure and ground state.", "The ground state's Fermi level lies about 0.8 eV above a gap of about 1.0 eV, with 6 electrons between them for every 40 atoms."]}, "run_times": {"this_property": ["r²SCAN single point with independent-particle optics (40 atoms, 5×5×5 k-mesh, 227 empty bands): 18 min on 16 vCPUs (AMD EPYC)."]}}